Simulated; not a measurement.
{"formula": "Zn(N3)2", "space_group": "P2_1/c", "property": "point defect", "of": {"defect": "N vacancy", "site": ["N", "4e", 0.4065, 0.5677, 0.8233]}, "method": {"name": "DD-RSH-CAM supercell at one k-point, with the atoms held where r²SCAN+rVV10 left them after a search in PBEsol, and corrected for its size", "program": "VASP 6.6.1, with our DFT code for the band gap and the permittivities, and pydefect 0.10.1 for the correction", "known_error": "Seven anion vacancies' levels were 0.2 eV from measured ones on average."}, "notes": ["The remaining notes are on the crystal's structure and ground state.", "r²SCAN makes azides too stable beside N₂. So an azide can seem stable though the real one would release energy by giving off N₂.", "The gap in r²SCAN+rVV10 is typically 20 to 30% too narrow, by our tests."], "caution": "Some of these results are doubtful; see the notes after them.", "values": {"host_band_gap_eV": 6.99, "stable_charges": [1, 0, -1], "transition_levels": [{"charges": "+1/0", "above_valence_band_eV": 4.66, "below_conduction_band_eV": 2.33}, {"charges": "0/-1", "above_valence_band_eV": 5.76, "below_conduction_band_eV": 1.23}]}, "structure": {"cell": {"a": 3.433, "b": 16.053, "c": 7.275, "beta": 111.31}, "sites": [["Zn", "4e", 0.0558, 0.0847, 0.1026], ["N", "4e", 0.1604, 0.5378, 0.6741], ["N", "4e", 0.1965, 0.74, 0.6392], ["N", "4e", 0.2962, 0.7016, 0.2324], ["N", "4e", 0.3633, 0.0961, 0.5355], ["N", "4e", 0.3938, 0.6386, 0.3318], ["N", "4e", 0.4065, 0.5677, 0.8233]], "relaxed_in": "r²SCAN+rVV10", "starting_structure": "a calculated one from the Materials Project"}, "ground_state": {"method": "r²SCAN+rVV10", "program": "our DFT code", "energy_above_hull_meV_per_atom": 405, "magnetic_order": "none"}, "notes_on_the_results": {"notes": ["Charges from +3 to −1 were calculated, in a supercell of 112 atoms whose images lie 9.1 Å apart. There, at one mean-value k-point, away from Γ, VASP relaxed 16 defect structures with PBEsol, and then, with r²SCAN+rVV10, the best at each charge that the defect held. A relaxation stops, often at its first step in the second functional, once it is predicted to gain under 4 meV more in the first or 8 meV in the second, and that gain is counted. One that runs out of steps may have up to 50 meV left. The size correction (after Kumagai and Oba) uses a static permittivity of 3.7 to 7.2 by axis. Of three sites it is on the one that is lowest at a charge of +1, by 0.01 and 0.89 eV in PBEsol. Its other charges were started only there, and on another site its levels may differ. Of the six sites that N has, only three were calculated.", "VASP then ran DD-RSH-CAM on three of the defect's structures and on the perfect cell, with the atoms held. Those are the states that were stable in r²SCAN or might become so, and the hybrid hasn't tested any other charge. The valence-band top is the perfect cell's highest level, moved by r²SCAN's step from its k-point to the true top, and the gap of 7.0 eV is DD-RSH-CAM's by our DFT code. DD-RSH-CAM's share of exact exchange falls from 100% at short range to 33% at long range, which is the inverse of the crystal's electronic permittivity, and is half way between at 0.4 Å.", "As the Fermi level rises through the gap, the defect's charge goes from +1 to 0, then −1. (+1/0) lies 4.66 eV above the valence-band top and 2.33 eV below the conduction-band bottom. (0/−1) lies 5.76 eV above the valence-band top and 1.23 eV below the conduction-band bottom.", "Counting from the valence-band top, the study from r²SCAN+rVV10's energies, in HSE06's gap of 4.9 eV, has (+1/0) at 3.29 eV; (0/−1) at 3.77 eV. That puts (+1/0) 1.62 eV and (0/−1) 1.13 eV below HSE06's conduction-band bottom.", "At a charge of +1, its 2 nearest N (at first 1.14 to 1.21 Å away) move by 0.4 to 0.8 Å inwards. At a charge of 0, with one unpaired electron and 66% of the atoms' spin on one N, its 2 nearest N (at first 1.14 to 1.21 Å away) move by 0.3 to 0.8 Å inwards. At a charge of −1, its 2 nearest N (at first 1.14 to 1.21 Å away) move by 0.5 to 0.7 Å inwards.", "At a charge of 0, DD-RSH-CAM leaves a force of 2.8 eV/Å, net of any in the perfect cell, on an atom, so that state might gain up to some tenths of an eV by relaxing.", "In the study in r²SCAN, the last electron at a charge of −1 is bound hardly more deeply, if at all, than one that traps itself in the perfect crystal, which gains 1.44 eV with its self-interaction avoided. So it may belong or pass to the host, and that charge may not be stable."]}, "run_times": {"this_property": ["Our DFT code, r²SCAN DFPT permittivity and Born charges with their ground state (28 atoms, 28 k-points, further k-points of its own for the field's response): 14 s on 16 vCPUs (AMD EPYC).", "Our DFT code, RPA@r²SCAN dielectric matrix at one q-point with its ground state (28 atoms, 3 k-points, 1,558 empty bands, 150 eV screening cutoff): 54 s on 16 vCPUs (AMD EPYC).", "Our DFT code, DD-RSH-CAM single point (28 atoms, 18 k-points): 1.8 min on 16 vCPUs (AMD EPYC).", "Our DFT code, DD-RSH-CAM's screened stand-in single point with band energies (28 atoms, 18 k-points, bands at 5 k-points): 2.9 min on 16 vCPUs (AMD EPYC).", "Our DFT code, r²SCAN single point, 2 runs (28 atoms): 15 s (28 k-points) and 26 s (120 k-points) on 4 vCPUs (Intel Xeon).", "Our DFT code, r²SCAN single point with band energies, 2 runs (28 atoms): 10 s (48 k-points, bands at 4 k-points) and 17 s (28 k-points, bands at 75 k-points) on 16 vCPUs.", "Our DFT code, r²SCAN single point with band energies, 2 runs (28 atoms, 28 k-points): 17 s (bands at 36 k-points) and 17 s (bands at 10 k-points) on 4 vCPUs (Intel Xeon 6975P-C).", "Our DFT code, HSE06 single point with band energies (28 atoms, 18 k-points, bands at 5 k-points): 2.5 min on 16 vCPUs (AMD EPYC).", "Our DFT code, r²SCAN DFPT Γ-point phonons, permittivity and Born charges with their ground state (28 atoms, 28 k-points, further k-points of its own for the field's response): 2.4 min on 4 vCPUs (AMD EPYC 9R45).", "pydefect, finite-size charge corrections, 17 runs: 2 to 4 s each on 4 vCPUs, summing to 40 s.", "Its runs, timed or not, include those on the perfect crystal, and the semilocal search for the defect's structures."]}}